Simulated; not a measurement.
{"formula": "YInO3", "space_group": "P6_3cm", "property": "doping limits", "method": {"name": "r²SCAN supercells of the charged native defects, at one k-point, corrected for their size, and set against HSE06's band edges, with the energies of some that come near setting a limit from a larger supercell of 210 atoms", "program": "VASP 6.6.1, with our DFT code for the band edges and the permittivity, and pydefect 0.10.1 for the correction", "known_error": "Where two crystals' limits differed by 0.75 eV or more, the one with the lower value had reached the higher measured carrier density in 26 of 26 p-type pairs, mostly against three oxides, and 36 of 47 n-type ones, and in wide gaps the limits can be too hopeful by 0.7 eV or more."}, "notes": ["The limits are from vacancies of Y, In and O; interstitial Y, In and O; the antisites O on Y, O on In, Y on O, In on O and In on Y. Of the sites of O, only three were calculated. Net charges are in brackets, with any spin. With its electrons paired, each is taken at its usual charges, or, if it has none, at growing charges of both signs, up to one that is too great for it, and beyond 4 only as far as its ions' full charges lead. Unpaired electrons are tried where one of those states has a level for them. A listed state needn't be the defect's stable one anywhere in the gap, and at a high charge may include carriers that the host traps beside it. The supercell has 90 atoms, and its images lie 10.9 Å apart. There, at one mean-value k-point, away from Γ, VASP relaxed 143 defect structures with PBEsol, and then, with r²SCAN, each defect's best at each charge that it held. A relaxation stops, often at its first step in the second functional, once it is predicted to gain under 4 meV more in the first or 8 meV in the second, and that gain is counted. One that runs out of steps may have up to 50 meV left. The size correction (after Kumagai and Oba) uses a static permittivity of 12.5 to 12.7 by axis.", "A limit is the Fermi level at which the first of these native defects costs nothing, and says nothing of whether a dopant dissolves or is shallow.", "The remaining notes are on the crystal's structure and ground state.", "The gap in r²SCAN is typically 20 to 30% too narrow, by our tests."], "caution": "Some of these results are doubtful; see the notes after them.", "structure": {"cell": {"a": 6.288, "c": 12.27}, "sites": [["Y", "2a", 0, 0, 0], ["Y", "4b", "1/3", "2/3", 0.0356], ["In", "6c", 0.3334, 0, 0.2702], ["O", "2a", 0, 0, 0.3022], ["O", "4b", "1/3", "2/3", 0.2422], ["O", "6c", 0.3059, 0, 0.0991], ["O", "6c", 0.3622, 0, 0.4397]], "relaxed_in": "r²SCAN", "starting_structure": "a measured one from the Crystallography Open Database"}, "values": {"host_band_gap_eV": 3.57, "p_type_limit_above_valence_band_eV": 0.97, "n_type_limit_below_conduction_band_eV": -0.86, "growth_for_these_limits": "the best for each doping"}, "ground_state": {"method": "r²SCAN", "program": "our DFT code", "energy_above_hull_meV_per_atom": 4, "magnetic_order": "none"}, "notes_on_the_results": {"notes": ["Aligned by the mean electrostatic potential, HSE06's valence-band top lies 0.69 eV below r²SCAN's, and its conduction-band bottom 0.24 eV above r²SCAN's, whose gap is 2.64 eV with the supercell's settings. The chemical potentials are bounded by the crystal's competing phases, calculated in our DFT code with r²SCAN at 0 K, and by O₂ at 1000 K and 1 bar, with free energies from CODATA and the NIST-JANAF tables. Any lower form of its own formula is ignored. These energies put the crystal 4 meV per atom above its competing phases of other formulas, which is within the functional's error, so it is taken as level with them, which narrows the chemical potentials' range or fixes them.", "With r²SCAN, VASP also relaxed the defects that come within 0.2 eV of setting a limit in a larger supercell, of 210 atoms whose images lie 13.8 Å apart, and corrected them likewise. That changed their energies by −0.07 eV for the O vacancy (2+), −0.16 eV for interstitial O (2−) and +0.06 eV for the In vacancy (3−). The results include those changes, while the structures and the other defects' energies are the first cell's. The first cell alone gave a p-type limit of 0.94 eV and an n-type limit of −0.94 eV. In our tests, doubling the cell once more moved such defects' pinning levels by 0.03 eV on average, either way, and by 0.16 at most.", "p-type limit: 0.97 eV, counted from the valence-band top into the gap. With the Fermi level there, the O vacancy (2+) costs nothing. This is with chemical potentials, counted from the elements at 0 K, of −8.03 eV for Y, −2.98 eV for In and −1.10 eV for O, in equilibrium with O₂ gas at 1000 K and 1 bar, solid In₂O₃ from the Materials Project and solid Y₂O₃ from the Materials Project.", "In that growth, with the Fermi level at the valence-band top, the formation energies, in the order in which the donors would pin it, are −1.95 eV for the O vacancy (2+), −0.52 eV for interstitial In (3+), −0.78 eV for In on O (5+), 0.04 eV for Y on O (5+), 0.18 eV for interstitial Y (3+), 0.74 eV for In on O (4+, spin 1/2), 2.19 eV for Y on O (4+, spin 1/2), 1.78 eV for In on O (3+), 0.87 eV for the O vacancy (+, spin 1/2), 2.57 eV for interstitial In (2+, spin 1/2), 4.21 eV for Y on O (3+), 4.85 eV for In on O (2+, spin 1/2), 5.41 eV for O on In (2+, spin 1/2), 5.92 eV for O on Y (2+, spin 3/2), 7.88 eV for Y on O (2+, spin 1/2), 5.19 eV for O on In (+, spin 1), 5.20 eV for interstitial In (+), 6.37 eV for O on Y (+, spin 1), 7.35 eV for In on O (+) and 10.38 eV for Y on O (+). Where a defect costs more at a greater charge, by these energies it never takes that charge with the Fermi level in the gap. Around the O vacancy (2+), its nearest In (at first 2.11 Å away) moves about 0.25 Å outwards, and its 3 nearest Y (at first 2.28 to 2.32 Å away) move about 0.2 Å outwards.", "n-type limit: −0.86 eV, counted from the conduction-band bottom into the gap, and so inside the band. Only with the Fermi level there would interstitial O (2−) cost nothing. This is with chemical potentials, counted from the elements at 0 K, of −5.05 eV for Y, 0.00 eV for In and −3.08 eV for O, in equilibrium with elemental In, solid In₂O₃ from the Materials Project and solid Y₂O₃ from the Materials Project.", "In that growth, with the Fermi level at the conduction-band bottom, the formation energies, in the order in which the acceptors would pin it, are 1.72 eV for interstitial O (2−), 2.98 eV for the In vacancy (3−), 3.51 eV for the Y vacancy (3−), 6.53 eV for O on Y (5−), 7.26 eV for O on Y (4−, spin 1/2), 4.54 eV for the In vacancy (2−, spin 1/2), 6.91 eV for O on In (3−), 7.62 eV for O on Y (3−), 5.48 eV for the Y vacancy (2−, spin 1/2), 8.28 eV for Y on O (3−), 3.15 eV for interstitial O (−, spin 1/2), 7.94 eV for O on In (2−, spin 1/2), 8.20 eV for Y on O (2−, spin 1/2), 9.05 eV for O on Y (2−, spin 1/2), 5.44 eV for In on O (−), 7.87 eV for Y on O (−), 9.42 eV for O on In (−) and 10.30 eV for O on Y (−). Where a defect costs more at a greater charge, by these energies it never takes that charge with the Fermi level in the gap. Interstitial O (2−) has 3 In at 2.15 Å, 2 O at 2.45 to 2.50 Å and 3 Y at 2.63 to 2.99 Å.", "HSE06 often falls short in a gap this wide. DD-RSH-CAM, a hybrid whose exact exchange follows the crystal's screening in r²SCAN, puts the band edges 4.7 eV apart, by our DFT code and without spin–orbit coupling. In oxides that is often 0.5 eV or more too wide. With its edges in place of HSE06's, the same defects would give a p-type limit of 1.87 eV and an n-type limit of −0.59 eV. In our tests on four oxides and nitrides, published n-type limits lay within about 0.2 eV of DD-RSH-CAM's, and three p-type ones between the two hybrids'.", "O on Y (3+) and O on In (3+) are left out, since each doesn't hold that charge here, and takes electrons from the valence band or from distant atoms. O on In (5−), O on In (4−), In on O (3−), In on O (2−), In on Y (2−) and In on Y (−) are left out, since each doesn't hold that charge here, and gives electrons to the conduction band or to distant atoms. Whether a defect holds a charge was tested only in PBEsol or r²SCAN, so a state that is left out might be held with the Fermi level between r²SCAN's band edge and HSE06's. The n-type limit lies beyond r²SCAN's own band edge, so such a state could pin the Fermi level sooner. One of the runs for O on Y (3−) gave no usable energy, so a cheaper form may have been missed. A hole or an electron in a wide orbital that is made of a band's own states is taken to move with that band's edge from r²SCAN to HSE06. The formation energies above include that change, which is 0.24 eV for interstitial In (2+, spin 1/2), 0.69 eV for O on In (2+, spin 1/2) and 0.24 eV for In on O (2+, spin 1/2). Far inside a band, a charge state that wasn't calculated can form first. So may one that the defect doesn't hold at the band's edge. Such a limit can therefore be too hopeful, by up to about 1 eV.", "The remaining notes are on the crystal's structure and ground state.", "Learned potentials relaxed some other structures of this formula and put them higher, and DFT didn't calculate them, so one may still be lower."]}, "run_times": {"this_property": ["Our DFT code, r²SCAN single point (30 atoms, 32 k-points): 22 s on 4 vCPUs (Intel Xeon 6975P-C).", "Our DFT code, HSE06 single point with band energies (30 atoms, 32 k-points, bands at 3 k-points): 97 s on 16 vCPUs (AMD EPYC).", "Our DFT code, r²SCAN single point with band energies (30 atoms, 75 k-points, bands at 4 k-points): 42 s on 4 vCPUs (Intel Xeon Platinum 8488C).", "Our DFT code, r²SCAN DFPT Γ-point phonons, permittivity and Born charges with their ground state (30 atoms, 75 k-points, further k-points of its own for the field's response): 14 min on 4 vCPUs (Intel Xeon Platinum 8375C).", "pydefect, finite-size charge corrections, 186 runs: 1 to 4 s each on 4 vCPUs (AMD EPYC), summing to 6.8 min.", "Our DFT code, r²SCAN DFPT permittivity and Born charges with their ground state (30 atoms, 75 k-points, further k-points of its own for the field's response): 63 s on 4 vCPUs (AMD EPYC 9R45).", "Our DFT code, RPA@r²SCAN dielectric matrix at one q-point with its ground state (30 atoms, 4 k-points, 1,753 empty bands, 150 eV screening cutoff): 55 s on 16 vCPUs (AMD EPYC).", "Our DFT code, DD-RSH-CAM single point (30 atoms, 32 k-points): 67 s on 16 vCPUs (AMD EPYC).", "Our DFT code, DD-RSH-CAM's screened stand-in single point with band energies (30 atoms, 32 k-points, bands at 3 k-points): 1.9 min on 16 vCPUs (AMD EPYC).", "Its runs, timed or not, include those on the perfect crystal, and any on an element, but not those behind its hull of competing phases."]}}